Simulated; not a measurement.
{"step": "Cu(dmap)2* → Cu(dmap)* + dmap*", "covered_by": "C2H5*, 5 in the cell, or 2.7 a nm²", "abbreviations": {"dmap": "1-dimethylamino-2-propoxide, C5H12NO"}, "face": "θ-CuAl₂(001)", "about": "Part of a network of reactions for the thermal atomic layer deposition of CuAl2 on itself. The slab was cut from the crystal at rev-vdW-DF2's lattice (a = 6.044, c = 4.870 Å), and is 7.1 Å thick, with its lowest 55% of atoms held and Al outermost. In rev-vdW-DF2 it had the lowest surface energy of 29 endings of 9 low-index faces that aren't polar, each in its smallest cell, at chemical potentials midway between those of the film's equilibria with its two neighbouring solids. In rev-vdW-DF2's tests of this slab with Cl, CO and an adatom, a finer k-mesh than the energies' moved an energy of adsorption by up to 0.07 eV (5.8%), a wider cell (where the site was the same) by 0.02 eV (1.8%), and more held layers by 0.10 eV (8.0%), where the percentages are of those energies' mean size. The film is taken to be this form of the crystal, though it may grow in another, or be amorphous.", "method": "Plane-wave PAW DFT in our DFT code. rev-vdW-DF2 made the structures and vibrations, from starts that learned potentials proposed, and r²SCAN+rVV10, optB88-vdW and RPBE are single points on those structures. optB88-vdW is close kin to rev-vdW-DF2, so their agreement shows little. RPBE has no dispersion, so it binds large fragments too weakly, to the slab and to each other. A star marks what is adsorbed. Energies are electronic, with no zero-point energy unless they say so. PET-MAD ran with D3 dispersion. The slab is Al80Cu30, with its lowest 60 atoms held, in a cell of 1.83 nm² by 25 Å, with a dipole correction. Its k-mesh is 2×2 shifted for structures and 3×3 for energies, which are extrapolated from a Gaussian smearing of 0.2 eV. Each energy had a search for lower electronic states. rev-vdW-DF2's also tested for a magnet, and the other methods have spin only where it found one. In a bond or a structure the slab's atoms are marked (s) and the layer's (l), and z is from the slab's highest atom under the layer alone. Atoms count as bonded within 1.22 times the sum of their covalent radii plus 0.1 Å, and hollows of different stacking aren't told apart. Wavenumbers are with the slab held still, so by the reduced mass the stretch of a bond to one of its atoms is too low, by up to about half where that atom is much the lighter. The layer is held still too, so the stretch of a heavy atom's bond to one of its light atoms can be several times too low. The layer's copies are spectators, and whatever the equation names is added to them. Every structure has that same count, which stay whole on the slab but are arranged anew, and its energy is taken against the layer alone, as its own search arranged it, which needn't be the lowest way. What is added can squeeze the spectators into the rest of a small cell, which can cost more than on a wide face at this coverage. Only a metal atom that is added, bare or in a complex, may bond to spectators, and not if one of its ligands is their like. Any other bond to one counts as another species, and so as another step. Whether such a layer would form, or last at a process's temperature, isn't tested here. Each reactant and product is at its lowest found, in a cell of its own with the whole layer. But Cu(dmap)2* was sought by landing the free molecule, so a lower form may lie behind a barrier. A path may pass through such a form, and the values still count from the given one.", "the_layer_alone_in_rev-vdW-DF2": {"copies_by_their_bonds": {"C to 1 Al": 5}}, "search": "The learned potential PET-MAD began 32 scans, tried tops in 64 further arrangements of the spectators, and refined the lowest. A further search put DFT's top on the clean face among the spectators. DFT tried only the lowest few paths, and a lower one may exist. Moves between sites, of the spectators too, are taken to be faster than the step.", "known_errors": ["Against 15 barriers of small molecules on Ru, Rh, Ir and NiAl, derived from measurements (three are those of functionals that match molecular beams, one of them RPBE), the mean absolute error was 0.41 eV (46% of the mean size) in rev-vdW-DF2, 0.50 (55%) in r²SCAN+rVV10, 0.35 (39%) in optB88-vdW and 0.16 (18%) in RPBE. On average rev-vdW-DF2 put the 7 from the gas 0.56 eV (77%) too low, the 5 splittings on the surface 0.29 eV (31%) too low and the 3 recombinations 0.28 eV (22%) too high. In rev-vdW-DF2, 29 differences between them of over 0.2 eV (0.87 on average) were 58% off, and 86% had the right sign. So rev-vdW-DF2 missed our pass mark (0.2 eV and 25%, with differences under 50% off and 85% right in sign). RPBE met it. Trends between faces are barely tested. No measured case had a halogen, a precursor or a large ligand, or was on Mo or a silicide.", "In all 26 whole reactions that were checked against tabulated enthalpies (of metal halides, carbonyls and RuO₄), all four methods put the way from the gaseous precursor to the film too far uphill, by a mean 1.6 to 1.9 eV a molecule (47% to 57% of the mean size). Their spread doesn't show this error, and how it's shared among the steps is unknown.", "That check is of clean faces. Among spectators only two values were checked, water's binding among O on Ru and CO's barrier to burning among O on Rh (with 0.44 of a layer, against the measured 0.5), and the mean absolute error was 0.18 eV (20% of the mean size) in rev-vdW-DF2, 0.33 (37%) in r²SCAN+rVV10, 0.18 (21%) in optB88-vdW and 0.27 (30%) in RPBE. These are too few for a pass.", "A lower arrangement may exist. A fragment that is no step's reactant has seldom had such a start.", "Of 161 random states and tops on covered faces, a search twice as long from another seed found one lower by over 0.1 eV for 29 (18%), by 1.12 eV at most, and only a higher one for 25. It found one for 1 of the 2 that had none.", "In 14 random cases with no spin in the narrower cells, VASP's r²SCAN+rVV10 gave the saddles' heights over their two ends within 0.008 eV of this program's on average (1.0% of their mean size), and 0.04 eV at worst."], "outcome": "The top is a saddle that was converged on DFT's forces, with a negative curvature along its mode. DFT relaxations from its two sides gave the structures before and after it. Those could stop at 0.05 eV/Å, so either may be a shelf and no true minimum.", "top_above_the_reactants_eV": {"covered": {"rev-vdW-DF2": 0.04, "r²SCAN+rVV10": 0.05, "optB88-vdW": 0.03, "RPBE": 0.04, "range": "0.02 eV, of values near zero (0.02 eV without RPBE)"}, "clean": {"rev-vdW-DF2": 0.18, "r²SCAN+rVV10": 0.24, "optB88-vdW": 0.15, "RPBE": 0.06}}, "top_above_the_free_molecule_eV": {"covered": {"rev-vdW-DF2": -4.71, "r²SCAN+rVV10": -5.08, "optB88-vdW": -5.08, "RPBE": -1.55, "range": "3.53 eV, 86% of their mean size (0.37 eV without RPBE)", "signs": "agree"}, "clean": {"rev-vdW-DF2": -4.66, "r²SCAN+rVV10": -4.82, "optB88-vdW": -4.87, "RPBE": -2.59}}, "rise_of_the_top_from_the_clean_face_eV": {"rev-vdW-DF2": -0.05, "r²SCAN+rVV10": -0.26, "optB88-vdW": -0.21, "RPBE": 1.04, "range": "1.30 eV, 333% of their mean size (0.21 eV without RPBE)", "signs": "differ, but only by RPBE's"}, "entrance": "PET-MAD pressed the molecule through the layer onto the slab and lifted it off in several ways, and DFT relaxed only the highest point of the lowest one or two, with the height of its centre held and springs that keep its bonds from stretching far, which can raise it. A point whose layer then moved by over 0.8 Å is passed over, so the easiest way in may be lower. It lay 5.6 Å from the slab, and at -0.20 eV against the free molecule in rev-vdW-DF2. So no clear barrier over the gas was seen, but the potential may hide one further in. The layer moved by up to 0.7 Å in that relaxation, so a point further in may lie higher.", "rates": {"about": "By transition-state theory, at kT/h over the highest in free energy of the top and the two sides, with no tunnelling, diffusion or count of equivalent paths. Where two fragments meet, a constant is per site, and is to be multiplied by both coverages. The adsorbate's atoms vibrate harmonically on a rigid slab, with imaginary modes and those under 50 cm⁻¹ raised to that, which understates the entropy of what is loosely bound. They leave out the layer's own vibrations and the entropy of its arrangements. The products apart have no energy here, so no rise to them is counted.", "°C": [200, 300, 400], "forward": {"rev-vdW-DF2_zero_point_change_to_the_top_eV": 0.0, "rev-vdW-DF2_prefactor_over_the_top_at_300_°C_per_s": "2.5e+12", "log10_rate_constant_per_s": {"rev-vdW-DF2": [12.1, 12.1, 12.2], "r²SCAN+rVV10": [11.9, 12.0, 12.1], "optB88-vdW": [12.1, 12.2, 12.2], "RPBE": [12.0, 12.1, 12.1], "range": [0.2, 0.2, 0.1], "range_without_RPBE": [0.2, 0.2, 0.1]}}, "from_the_gas": {"about": "Of an ideal gas that is trapped at every collision, and then either leaves or takes this step, on 15 sites a nm². It assumes a free way to where the path begins, which may be a ready hole in the layer, so the real chance may be orders of magnitude lower.", "collisions_per_site_and_s_at_10_Pa": [4900.0, 4500.0, 4100.0], "log10_chance_per_collision_if_the_way_in_is_free": {"rev-vdW-DF2": [0.0, 0.0, 0.0], "r²SCAN+rVV10": [0.0, 0.0, 0.0], "optB88-vdW": [0.0, 0.0, 0.0], "RPBE": [0.0, 0.0, 0.0], "range": [0.0, 0.0, 0.0], "range_without_RPBE": [0.0, 0.0, 0.0]}}}, "in_rev-vdW-DF2": {"apart": {"Cu(dmap)2*": "Cu to 3 Al; O to 1 Al; N to 1 Al; O to 2 Al"}, "along_the_path": {"before": {"eV_against_the_top_on_the_structures_mesh": -0.04, "parting_Cu1–O8_Å": 2.21, "bonded": "Cu to 3 Al; O to 1 Al; N to 1 Al; O to 2 Al"}, "top": {"eV_against_the_top_on_the_structures_mesh": 0.0, "parting_Cu1–O8_Å": 2.71, "bonded": "Cu to 3 Al; O to 1 Al; N to 1 Al; O to 2 Al"}, "after": {"eV_against_the_top_on_the_structures_mesh": -0.49, "parting_Cu1–O8_Å": 4.26, "bonded": "Cu to 4 Al and 1 Cu; O to 1 Al; N to 1 Al; O to 2 Al"}}, "at_the_top": {"bonds_to_the_slab_Å": {"Cu1–Al(s)": [2.33, 2.44, 2.65], "O8–Al(s)": [1.78], "N12–Al(s)": [2.29], "O27–Al(s)": [1.88, 1.94]}, "own_bonds_Å": {"C2–C6": 1.53, "C6–O8": 1.4, "C6–C9": 1.54, "C9–N12": 1.49, "N12–C13": 1.48, "N12–C17": 1.48, "C21–C25": 1.52, "C25–O27": 1.46, "C25–C28": 1.52, "Cu1–N31": 2.04, "C28–N31": 1.49, "N31–C32": 1.48, "N31–C36": 1.48}, "bader_charge_e": -2.41, "bader_charges_e": {"Cu1": -0.59, "C2": 0.02, "C6": 0.56, "O8": -1.35, "C9": 0.28, "N12": -1.08, "C13": 0.28, "C17": 0.27, "C21": 0.01, "C25": 0.46, "O27": -1.46, "C28": 0.3, "N31": -0.94, "C32": 0.28, "C36": 0.29}, "work_function_eV": {"the_layer_alone": 4.24, "with_it": 3.04}, "wavenumbers_cm-1": "47 72 75 83 98 103 103 112 117 141 159 163 171 183 192 202 208 225 234 250 259 261 269 287 291 294 309 341 364 412 422 442 460 461 490 505 514 552 578 817 824 830 866 897 902 912 959 978 989 996 1010 1042 1045 1069 1071 1081 1090 1103 1110 1143 1157 1158 1164 1211 1218 1261 1271 1279 1287 1310 1324 1342 1356 1358 1371 1379 1389 1401 1403 1413 1419 1423 1425 1427 1428 1432 1435 1437 1438 1441 1445 1447 1453 2769 2869 2870 2881 2893 2894 2901 2902 2924 2936 2974 2983 2984 2988 2993 2997 3006 3022 3024 3031 3034 3043 3059 3075", "to_the_nearest_spectators_Å": ["H19–H(l) 2.12", "H33–H(l) 2.15", "H33–H(l) 2.16"], "structure_Å": "Cu1 0.00 0.00 1.09; C2 -3.60 -1.31 3.76; H3 -2.76 -1.02 4.41; H4 -4.53 -1.25 4.34; H5 -3.45 -2.36 3.45; C6 -3.67 -0.43 2.51; H7 -4.60 -0.70 1.96; O8 -2.56 -0.66 1.69; C9 -3.74 1.07 2.89; H10 -3.95 1.19 3.97; H11 -2.75 1.50 2.68; N12 -4.74 1.89 2.16; C13 -4.58 3.29 2.63; H14 -4.72 3.33 3.73; H15 -5.33 3.93 2.15; H16 -3.58 3.66 2.37; C17 -6.10 1.44 2.54; H18 -6.25 0.39 2.24; H19 -6.85 2.06 2.04; H20 -6.23 1.52 3.64; C21 0.84 4.66 2.71; H22 1.42 4.73 3.64; H23 -0.22 4.86 2.92; H24 1.20 5.44 2.03; C25 1.01 3.28 2.09; H26 2.08 3.05 1.98; O27 0.42 3.29 0.75; C28 0.33 2.26 3.00; H29 -0.76 2.38 2.90; H30 0.59 2.55 4.04; N31 0.66 0.83 2.83; C32 2.12 0.61 2.98; H33 2.32 -0.46 3.03; H34 2.49 1.10 3.90; H35 2.66 1.02 2.11; C36 -0.03 0.08 3.91; H37 0.33 0.42 4.90; H38 -1.11 0.26 3.84; H39 0.16 -0.99 3.80; Al(s) -0.01 1.86 -0.49; Al(s) -2.31 -0.58 -0.07; Al(s) 0.26 -1.57 -0.61; Al(s) -4.56 1.75 -0.12; Al(s) 0.93 4.57 -0.53; H(l) -7.46 4.04 2.50; H(l) 1.44 -2.33 2.42; H(l) 3.86 -1.91 2.65"}}, "notes": ["On the clean face, the Cu–O distance is already 2.28 Å in the minimum before the saddle, which is past what counts as a bond. "], "doubts": ["Some of these results are doubtful; see the notes after them."], "notes_on_the_results": {"doubts": ["Cu(dmap)2*, with the layer, moves an atom of the slab by about 0.95 Å, so it doesn't simply lie on the face as that was cut.", "In rev-vdW-DF2 1 of 5 starts of Cu(dmap)2* didn't stay as they were. The lowest of those became Cu(dmap)* + dmap*, 0.02 eV above the given state, which may be short-lived.", "Cu(dmap)2* on the clean face is 0.27 eV higher in rev-vdW-DF2 in the lowest pose found with no bond past the usual limit.", "On a rigid slab the saddle has no imaginary mode, so its lowest one is left out of the rates.", "The top, with the layer, moves an atom of the slab by about 0.94 Å, so it doesn't simply lie on the face as that was cut."]}, "run_times": ["a search for a fragment's layers with the learned potential PET-MAD (250 atoms): 13,438 s on 16 vCPUs (AMD EPYC).", "anneals by molecular dynamics, and relaxations with a learned potential, and not DFT (145 atoms): 63 s on one shared H100.", "relaxations with a learned potential, and not DFT (145 atoms): 2 s on one shared H100.", "rev-vdW-DF2 relaxation of a slab in our DFT code, 5 runs (145 atoms): 210 to 605 s each on 16 vCPUs (AMD EPYC, Intel Xeon).", "rev-vdW-DF2 single point on a slab in our DFT code, with a search for lower electronic states, 3 runs (145 to 184 atoms): 80 to 715 s each on 16 vCPUs (AMD EPYC, Intel Xeon).", "a search for a fragment's poses with the learned potential PET-MAD (149 atoms): 1,717 s on 16 vCPUs (AMD EPYC).", "a search for a step's saddles with the learned potential PET-MAD, 3 runs (149 to 184 atoms): 771 to 2,482 s each on 16 vCPUs (AMD EPYC).", "a search for a fragment's poses among spectators with the learned potential PET-MAD (184 atoms): 5,250 s on 16 vCPUs (Intel Xeon).", "rev-vdW-DF2 search for a saddle and its ends in our DFT code, with the learned potential PET-MAD choosing the steps, 2 runs (184 atoms): 748 to 2,208 s each on 16 vCPUs (AMD EPYC, Intel Xeon).", "r²SCAN+rVV10 single point on a slab in our DFT code, with a search for lower electronic states, 2 runs (145 to 184 atoms): 206 to 235 s each on 16 vCPUs (AMD EPYC).", "optB88-vdW single point on a slab in our DFT code, with a search for lower electronic states, 2 runs (145 to 184 atoms): 91 to 111 s each on 16 vCPUs (AMD EPYC, Intel Xeon).", "RPBE single point on a slab in our DFT code, with a search for lower electronic states, 2 runs (145 to 184 atoms): 69 to 76 s each on 16 vCPUs (AMD EPYC).", "rev-vdW-DF2 force constants of an adsorbate by finite differences in our DFT code, 7 runs (184 atoms): 892 to 3,544 s each on 16 vCPUs (AMD EPYC, Intel Xeon)."]}